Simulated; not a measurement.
{"formula": "CoNi2RhIr", "space_group": "P2_1/m", "property": "electric field gradients and quadrupole couplings", "method": {"name": "r²SCAN", "program": "our DFT code", "known_error": "These runs use our DFT code's usual PAW data, as the ground state did."}, "notes": ["The gradients are for atoms at rest. Vzz is the tensor's principal value of largest size. A coupling is the size of eQVzz/h, for the isotope's tabulated quadrupole moment Q (Stone, IAEA, INDC(NDS)-0833, 2021). A site's number counts its element's sites in the structure's order.", "Spin–orbit coupling is left out, which can move the gradients at and beside Ir. In our tests it moved some heavy elements' by next to nothing, and Bi's in Bi₂Se₃ by over half.", "The gradients are those of the magnetic state, whose order, uneven filling of the orbitals or slight distortion can give a site a gradient or an asymmetry that the structure's symmetry forbids. Where it makes a site's atoms differ, the largest is given. An NQR line leaves out the hyperfine field of that order, which would split it.", "The remaining notes are on the crystal's structure and ground state.", "r²SCAN puts the magnetic metals Cr, Fe and Co too low in energy beside many of their compounds, so one that has been made can seem unstable, most of all where that element is among its competing phases.", "r²SCAN can give a metal moments that are too large, or that the real one lacks, and can choose the wrong order."], "caution": "Some of these results are doubtful; see the notes after them.", "values": {"sites": {"Co": {"Vzz_1e21_V_per_m2": 3.11, "asymmetry": 0.61, "isotope": "59Co", "quadrupole_coupling_size_MHz": 31.6, "highest_NQR_line_MHz": 6.51}, "Ni1": {"Vzz_1e21_V_per_m2": 1.09, "asymmetry": 0.38, "isotope": "61Ni", "quadrupole_coupling_size_MHz": 4.25, "highest_NQR_line_MHz": 2.18}, "Ni2": {"Vzz_1e21_V_per_m2": -0.99, "asymmetry": 0.78, "isotope": "61Ni", "quadrupole_coupling_size_MHz": 3.87, "highest_NQR_line_MHz": 2.12}, "Rh": {"Vzz_1e21_V_per_m2": -1.12, "asymmetry": 0.86}, "Ir": {"Vzz_1e21_V_per_m2": 4.76, "asymmetry": 0.2, "Vzz_axis": "at 63° to its shortest bond (to Ni)", "isotope": "191Ir", "quadrupole_coupling_size_MHz": 93.9, "highest_NQR_line_MHz": 47.3}}}, "structure": {"cell": {"a": 5.598, "b": 3.721, "c": 5.859, "beta": 91.38}, "sites": [["Co", "2e", 0.1396, 0.25, 0.0449], ["Ni", "2e", 0.7606, 0.25, 0.2502], ["Ni", "2e", 0.9567, 0.25, 0.6551], ["Rh", "2e", 0.338, 0.25, 0.4501], ["Ir", "2e", 0.553, 0.25, 0.8521]], "relaxed_in": "r²SCAN", "starting_structure": "a calculated one from the Alexandria database"}, "ground_state": {"method": "r²SCAN", "program": "our DFT code", "energy_above_hull_meV_per_atom": 43, "magnetic_order": "ferromagnetic"}, "notes_on_the_results": {"notes": ["By Löwdin's projections in our DFT code, Ir's d orbitals hold 7.97 electrons, and dxy + dx²−y² − (dxz + dyz)/2 − dz² is −0.06, with z along the axis of Vzz. These counts move charge from anions to cations, so they compare only between sites with like neighbours, and to about 0.03 electron. A positive imbalance makes Vzz more positive, but uneven p orbitals, which aren't counted, often outweigh it.", "The gradient at Ir is less sure than the known error says.", "The gradient at Ni1 and Ni2 is less sure than the known error says. In our repeats of gradients over 0.3 × 10²¹ V/m² that passed our other checks, our DFT code's and VASP's sizes differed by over a quarter at 17 of 48 sites of Ni, against 4% of the sites of most other elements.", "At Co, Ni1, Ni2 and Rh, a coarser mesh of k-points may change the gradient by up to a quarter, or by 0.04 × 10²¹ V/m² where it is small.", "Where the asymmetry is near 1, Vzz's sign and axis say little."]}, "run_times": {"this_property": ["Our DFT code, r²SCAN single point with electric field gradients (10 atoms, 3,150 k-points, spin-polarised): 4.9 min on 16 vCPUs (Intel Xeon).", "Our DFT code, r²SCAN single point with electric field gradients on a coarser k-mesh as a check (10 atoms, 1,512 k-points, spin-polarised): 2.9 min on 16 vCPUs (Intel Xeon).", "Our DFT code, r²SCAN single point (10 atoms, 720 k-points, spin-polarised): 62 s on 16 vCPUs (AMD EPYC).", "Together these used 2.3 vCPU-hours."]}}